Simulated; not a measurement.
{"formula": "ZnRuO4", "space_group": "P2/c", "property": "phonon spectrum", "method": {"name": "harmonic phonons by finite displacements in r²SCAN", "program": "The DFT code for the forces and phonopy 4.13 for the interpolation, with our own scripts for the force constants and sums", "known_error": "In our tests on crystals that r²SCAN makes magnetic metals, the highest optical frequency at Γ, without any longitudinal shift, was typically 4% from the measured one and at worst 19% (12 crystals), but it gave a stable ferromagnet (hcp Co) a large imaginary mode in two programs."}, "notes": ["The force constants are from frozen waves at 8 distinct wavevectors, on a superlattice that is at least 9 Å across.", "Its magnetic state has less symmetry than its space group, as has any distortion that comes with it, which can split modes, and where it makes two kinds of one named point, the softer is listed.", "The sums over the modes are given whether or not the crystal survives to each temperature, and leave out anharmonicity, thermal expansion and the spins' part.", "The k-points can move a metal's low modes far: in our tests a denser mesh raised one by half in one metal, and made a large imaginary one real in another.", "The spectrum is that of this magnetic state, and weak moments that the real metal lacks could hide an instability.", "An instability that the Fermi surface causes between the calculated wavevectors could be missed, as could a weak one to a uniform strain.", "The Debye temperature is that of a Debye spectrum with the same mean frequency, and can lie far from the usual one, which rests on the sound waves.", "The dispersion's lines are in the reciprocal axes of the conventional cell, and run from Γ up to the wave that doubles the primitive cell. A point with * is interpolated, which is least sure for the lowest branches, and can make a real mode imaginary. On a superlattice under 10 Å across, a low mode with * can be off by half or more, as one was in our test of HfVGe. The moments make some equivalent directions unlike. Each line is only one of those, and its indices don't say which. Here the interpolation may well make the lowest modes too soft. Without the LO–TO splitting, its longitudinal modes may be too low at ζ = 0, and any interpolated point is less sure.", "Wavevectors q are in the reciprocal axes of the conventional cell.", "The remaining notes are on the crystal's structure and ground state.", "r²SCAN can choose the wrong magnetic order, or give one to a crystal that really has none."], "caution": "Some of these results are doubtful; see the notes after them.", "structure": {"cell": {"a": 4.575, "b": 5.546, "c": 5.027, "beta": 92.31}, "sites": [["Zn", "2e", 0, 0.1709, 0.25], ["Ru", "2f", 0.5, 0.6625, 0.25], ["O", "4g", 0.2374, 0.1314, 0.6033], ["O", "4g", 0.2838, 0.3869, 0.0706]], "relaxed_in": "r²SCAN", "starting_structure": "a calculated one from the Open Quantum Materials Database"}, "values": {"has_imaginary_modes": false, "highest_frequency_cm-1": 814, "optical_frequencies_at_gamma_cm-1": [114, 147, 148, 153, 174, 179, 185, 196, 249, 258, 264, 280, 289, 308, 312, 315, 346, 355, 402, 412, 432, 478, 490, 504, 512, 554, 578, 596, 600, 665, 694, 724, 788], "frequencies_at_zone_boundary_cm-1": {"q = (0, 1/2, 0)": [70, 71, 91, 126, 147, 149, 155, 167, 175, 206, 214, 238, 263, 277, 279, 287, 289, 303, 359, 368, 377, 387, 394, 422, 476, 476, 513, 524, 543, 600, 602, 612, 661, 674, 713, 802], "q = (1/2, 1/2, 0)": [84, 89, 97, 109, 130, 153, 157, 174, 197, 204, 231, 237, 246, 255, 264, 269, 275, 316, 353, 359, 382, 384, 406, 422, 480, 481, 522, 530, 567, 580, 585, 623, 683, 693, 700, 782], "q = (1/2, 0, 0)": [85, 88, 97, 139, 144, 152, 156, 160, 176, 197, 216, 234, 242, 253, 261, 264, 296, 315, 338, 345, 351, 396, 423, 443, 468, 491, 513, 518, 561, 576, 583, 634, 666, 678, 697, 814], "q = (0, 0, 1/2)": [102, 103, 115, 117, 141, 142, 156, 158, 197, 198, 209, 209, 233, 238, 275, 275, 319, 327, 335, 341, 366, 366, 429, 432, 497, 498, 521, 522, 554, 572, 607, 609, 663, 673, 763, 770], "q = (1/2, 0, 1/2)": [102, 103, 124, 127, 149, 150, 162, 164, 197, 199, 227, 227, 250, 258, 269, 274, 288, 289, 335, 339, 375, 380, 427, 428, 497, 499, 510, 511, 545, 558, 619, 620, 658, 668, 762, 768], "q = (1/2, 1/2, 1/2)": [111, 117, 122, 125, 134, 134, 149, 153, 209, 211, 246, 247, 262, 263, 263, 278, 293, 298, 348, 348, 370, 373, 413, 416, 503, 506, 516, 519, 555, 570, 605, 617, 668, 668, 754, 756], "q = (0, 1/2, 1/2)": [115, 117, 124, 126, 148, 149, 154, 156, 185, 188, 225, 226, 243, 254, 278, 283, 316, 321, 342, 347, 389, 392, 411, 412, 498, 501, 514, 518, 550, 567, 621, 624, 668, 671, 761, 765]}, "dispersion_cm-1": {"(ζ, 0, 0)": {"ζ = 0": [0, 0, 0, 114, 147, 148, 153, 174, 179, 185, 196, 249, 258, 264, 280, 289, 308, 312, 315, 346, 355, 402, 412, 432, 478, 490, 504, 512, 554, 578, 596, 600, 665, 694, 724, 788], "ζ = 1/4*": [23, 62, 100, 122, 141, 146, 159, 162, 190, 192, 204, 239, 247, 265, 275, 286, 289, 306, 324, 349, 355, 396, 418, 439, 480, 484, 506, 531, 540, 576, 595, 617, 666, 684, 713, 802], "ζ = 1/2": [85, 88, 97, 139, 144, 152, 156, 160, 176, 197, 216, 234, 242, 253, 261, 264, 296, 315, 338, 345, 351, 396, 423, 443, 468, 491, 513, 518, 561, 576, 583, 634, 666, 678, 697, 814]}, "(0, ζ, 0)": {"ζ = 0": [0, 0, 0, 114, 147, 148, 153, 174, 179, 185, 196, 249, 258, 264, 280, 289, 308, 312, 315, 346, 355, 402, 412, 432, 478, 490, 504, 512, 554, 578, 596, 600, 665, 694, 724, 788], "ζ = 1/4*": [39, 50, 90, 104, 140, 154, 161, 167, 172, 199, 207, 246, 262, 269, 279, 287, 300, 307, 330, 351, 375, 395, 405, 428, 477, 484, 508, 518, 547, 586, 600, 609, 662, 684, 718, 795], "ζ = 1/2": [70, 71, 91, 126, 147, 149, 155, 167, 175, 206, 214, 238, 263, 277, 279, 287, 289, 303, 359, 368, 377, 387, 394, 422, 476, 476, 513, 524, 543, 600, 602, 612, 661, 674, 713, 802]}, "(0, 0, ζ)": {"ζ = 0": [0, 0, 0, 114, 147, 148, 153, 174, 179, 185, 196, 249, 258, 264, 280, 289, 308, 312, 315, 346, 355, 402, 412, 432, 478, 490, 504, 512, 554, 578, 596, 600, 665, 694, 724, 788], "ζ = 1/4*": [56, 60, 108, 127, 135, 150, 151, 154, 176, 197, 213, 226, 243, 251, 285, 292, 302, 312, 330, 349, 364, 385, 411, 437, 485, 495, 507, 524, 547, 581, 599, 606, 664, 684, 739, 784], "ζ = 1/2": [102, 103, 115, 117, 141, 142, 156, 158, 197, 198, 209, 209, 233, 238, 275, 275, 319, 327, 335, 341, 366, 366, 429, 432, 497, 498, 521, 522, 554, 572, 607, 609, 663, 673, 763, 770]}}, "density_of_states": {"bin_width_cm-1": 50, "percent_of_modes": [0, 4, 11, 11, 10, 11, 7, 7, 5, 5, 8, 5, 4, 6, 2, 3, 0]}, "mean_frequency_cm-1": 362, "mean_frequency_by_element_cm-1": {"Zn": 165, "Ru": 262, "O": 436}, "debye_temperature_of_the_mean_frequency_K": 694, "widest_gap_cm-1": 18, "branch_groups": [{"branches": 24, "range_cm-1": [0, 450], "kinetic_energy_percent": {"O": 54, "Zn": 25, "Ru": 21}}, {"branches": 8, "range_cm-1": [468, 634], "kinetic_energy_percent": {"O": 94}}, {"branches": 4, "range_cm-1": [649, 814], "kinetic_energy_percent": {"O": 90, "Ru": 10}}], "zero_point_energy_meV_per_atom": 67.3, "vibrational_free_energy_meV_per_atom": {"50 K": 67, "100 K": 66, "200 K": 57, "298 K": 42, "600 K": -43, "1000 K": -210}, "vibrational_entropy_J_per_K_mol_atoms": {"50 K": 1.0, "100 K": 4.3, "200 K": 12.0, "298 K": 18.9, "600 K": 33.8, "1000 K": 45.9}, "isochoric_heat_capacity_J_per_K_mol_atoms": {"50 K": 2.5, "100 K": 7.6, "200 K": 15.0, "298 K": 19.0, "600 K": 23.1, "1000 K": 24.2}, "isochoric_specific_heat_at_298_K_J_per_g_K": 0.494, "mean_on_site_force_constant_N_per_m": {"Zn": 122, "Ru": 594, "O": 209}, "rms_displacement_along_one_axis_at_298_K_Å": null, "rms_displacement_along_one_axis_at_0_K_Å": null, "rms_displacement_by_axis_at_298_K_Å": null}, "ground_state": {"method": "r²SCAN", "program": "dft", "energy_above_hull_meV_per_atom": 45, "magnetic_order": "antiferromagnetic"}, "notes_on_the_results": {"notes": ["With so small a gap the electrons are smeared by 0.15 eV, as a metal's are, which can put some of them across it.", "The band gap in r²SCAN is too small for Born charges, so the LO–TO splitting is left out near Γ, and the top of each band of modes may be too low. So may the highest frequency, and any gap between the bands may be too wide or not be real.", "No mode is imaginary at the wavevectors that were calculated. Between them the interpolation dips to 9i cm⁻¹ in a few modes, which is probably its own error. Calculated directly at q = (1/8, 0, 0), where it gave 9i, the lowest mode is 24 cm⁻¹.", "The zone's boundary is listed only where a wave doubles the cell. The softest mode there has 47% of its kinetic energy on Ru, 27% on Zn and 26% on O, and moves the atoms mostly along a.", "The displacements are unsettled and may be far off, and the sums at 50 to 200 K are less sure than the rest, since they rest on the longest waves, which the interpolation makes too soft.", "It's calculated as a metal, without LO–TO splitting, so if the real crystal has a gap, the top of each band of modes may be too low.", "The forces are those of its calculated antiferromagnetic order at 0 K.", "The remaining notes are on the crystal's structure and ground state.", "In its magnetic order, a distortion strains the crystal by up to 0.2% and shifts atoms by up to 0.01 Å, which is averaged out in the structure that is given.", "Without a U, the gap in r²SCAN of a compound with moments on an open d shell can be several times too narrow.", "The ground state leaves out spin–orbit coupling, which is strong on Ru, and can change or remove the moments, and with them the order and any gap."]}, "run_times": {"this_property": ["r²SCAN single point, 164 runs (spin-polarised): from 30 s (24 atoms, 240 k-points) to 6.6 min (48 atoms, 120 k-points) on 16 vCPUs, summing to 5.0 h.", "r²SCAN single point, 18 runs (192 atoms, 32 k-points, spin-polarised): 5.4 to 7.4 min each on 32 vCPUs (AMD EPYC), summing to 1.9 h.", "phonopy, phonon spectrum and thermal properties from given force constants (12 atoms): 2 s on 4 vCPUs (Intel Xeon).", "phonopy, phonon density of states from given force constants (12 atoms): 2 s on 4 vCPUs (AMD EPYC).", "phonopy, phonon dispersion from given force constants (12 atoms): 2 s on 4 vCPUs (AMD EPYC).", "Together these used 139 vCPU-hours."]}}